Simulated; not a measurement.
{"material": "amorphous Si₆₅Zn₃₅ oxide", "nominal_atomic_percent": {"O": 62.26, "Si": 24.53, "Zn": 13.21}, "how_its_cells_were_made": "The learned potential PET-MAD-S 1.6 cooled 6 melts of about 98 atoms (starting temperature 3700 to 4300 K) at 81 to 95 K/ps, with its pressure corrected to DFT's, to 45% of their starting temperature, and then to 300 K in a few ps. VASP, in r²SCAN+rVV10 without spin, then relaxed each glass's atoms and volume at 0 K. Springs kept the hot anions from pairing. So fast a quench leaves more disorder than a real glass has, and the composition may really crystallise or unmix.", "cell": "Number 1 of 6. One cell's values scatter about the glass's.", "atoms_in_the_cell": {"O": 61, "Si": 24, "Zn": 13}, "structure": {"method": "A learned potential's quench, last relaxed in r²SCAN+rVV10 by our DFT code.", "cubic_cell_side_angstrom": 11.057, "positions_angstrom": {"O": [[5.54, 10.07, 4.34], [5.6, 2.58, 6.84], [7.97, 3.98, 8.17], [0.55, 7.73, 8.94], [7.98, 10.94, 3.78], [2.21, 8.61, 1.26], [6.27, 3.31, 1.57], [7.01, 6.27, 9.14], [5.94, 5.19, 7.05], [1.08, 2.62, 5.53], [10.58, 6.94, 5.11], [8.43, 6.3, 6.92], [4.75, 8.24, 0.86], [6.64, 8.9, 9.22], [2.93, 7.69, 9.96], [10.04, 1.87, 3.77], [9.59, 2.27, 9.4], [4.08, 8.63, 5.86], [9.07, 7.84, 9.5], [0.23, 10.85, 2.0], [3.0, 1.08, 9.29], [2.0, 1.24, 3.39], [0.13, 8.02, 2.8], [2.66, 6.99, 7.49], [1.51, 8.66, 4.99], [5.79, 0.65, 2.38], [9.85, 4.2, 5.81], [6.28, 7.56, 4.86], [0.89, 6.36, 0.85], [6.78, 9.21, 2.21], [5.92, 6.62, 2.41], [2.35, 0.89, 0.83], [2.97, 0.74, 5.8], [0.93, 5.15, 7.07], [0.1, 4.39, 3.22], [3.66, 10.04, 10.49], [4.83, 10.51, 8.16], [4.99, 5.26, 4.38], [7.61, 5.4, 3.93], [7.31, 0.3, 8.45], [2.36, 5.1, 9.26], [7.55, 1.58, 0.63], [2.38, 5.58, 4.63], [9.01, 3.47, 2.01], [7.26, 7.52, 0.32], [4.35, 5.53, 11.01], [10.11, 9.61, 4.67], [0.4, 2.43, 1.61], [2.39, 9.61, 8.2], [3.34, 4.6, 2.46], [8.97, 1.09, 6.61], [10.15, 4.92, 9.3], [3.51, 4.47, 6.92], [3.47, 3.06, 4.58], [6.65, 9.5, 6.61], [2.92, 3.24, 10.87], [8.1, 4.07, 10.74], [4.84, 1.52, 0.1], [10.37, 10.12, 9.0], [4.73, 3.82, 9.03], [10.83, 8.63, 0.19]], "Si": [[7.35, 5.48, 7.77], [3.39, 8.63, 0.16], [7.87, 3.16, 0.97], [3.24, 1.65, 10.81], [2.35, 1.88, 4.87], [6.39, 10.09, 8.15], [4.99, 3.91, 7.41], [6.27, 6.19, 4.0], [3.55, 4.58, 4.08], [6.0, 1.66, 1.17], [6.56, 10.5, 3.17], [6.19, 7.93, 1.44], [10.41, 3.03, 2.72], [3.68, 4.45, 10.08], [10.42, 8.71, 9.67], [9.03, 3.73, 9.43], [0.72, 7.96, 1.31], [2.37, 5.34, 7.63], [7.5, 7.65, 9.79], [1.22, 1.04, 1.98], [5.61, 8.91, 5.46], [3.47, 10.61, 8.98], [0.0, 8.31, 4.43], [2.13, 8.06, 8.62]], "Zn": [[10.18, 2.31, 5.71], [7.28, 1.91, 7.2], [5.05, 4.93, 1.55], [10.12, 5.42, 7.34], [9.87, 11.01, 3.17], [2.64, 10.06, 5.56], [9.07, 5.79, 4.96], [8.7, 10.56, 5.59], [1.51, 5.02, 2.11], [0.54, 5.74, 10.14], [0.65, 4.56, 5.16], [9.32, 0.57, 8.66], [2.79, 7.26, 5.39]]}}, "density": {"method": "The volume that VASP's r²SCAN+rVV10 gave after the learned potential's quench.", "known_error": "It was 4% from the measured density (root mean square) in 45 oxide glasses and dense films.", "g_per_cm3": 3.07}, "thermal_conductivity": {"method": "Calculated by the harmonic theory of Allen and Feldman, in r²SCAN+rVV10 without spin, by our plane-wave PAW DFT code. That relaxed the cell's atoms again at its volume, to 0.003 eV/Å, and found its force constants by perturbation theory, at 500 eV and Γ. They were interpolated to 4×4×4 wavevectors, with the long-ranged forces of the Born charges. A mode's diffusivity sums its couplings to the others by the heat flux, and we gave that sum's delta function a Gaussian's standard deviation of 1.4 meV, which is four spacings of the lower half of the modes. The modes have Bose–Einstein statistics, and the structure is frozen at every temperature. Anharmonicity, the long free paths of sound waves, any electrons' heat and a film's interfaces are left out.", "known_error": "It usually reads low, and it failed its check on films. For about 55 bulk oxide glasses at room temperature, it gave a median 0.8 of the measured value, and 0.65 to 1.1 for eight in ten. About a quarter of those were measured as diffusivities, which we multiplied by our own heat capacities. For 19 oxide and nitride films the median was 0.8 too, but that range was 0.5 to 1.6, and it predicted the changes between one laboratory's films no better than assuming none. In–Zn and In–Ga–Zn oxides read 0.45 to 0.75, and no oxide of Hf or Zr could be checked. Other temperatures are nearly unchecked, and the cold values can be much lower still, as Si₃N₄'s was at 100 K.", "at_300_k_w_per_m_k": 0.742, "along_x_y_and_z_at_300_k_w_per_m_k": [0.865, 0.682, 0.678], "by_temperature_w_per_m_k": {"100 K": 0.407, "150 K": 0.54, "200 K": 0.63, "250 K": 0.694, "300 K": 0.742, "400 K": 0.808, "500 K": 0.85, "600 K": 0.877}}, "dielectric_response": {"method": "Perturbation theory in r²SCAN+rVV10 by our DFT code, on a shifted 2×2×2 mesh, with the ions' part from the harmonic modes at Γ. One soft mode can dominate that part in a cell.", "known_error": "These weren't themselves checked against measurements. In 356 oxide cells both constants were a median 2% above those of a method in VASP, whose static constant erred by about 25% against measured oxides. That one was 1.6 to 1.8 times too high for five of nine films with much La or Zr, and only 0.4 to 0.6 of the four highest measured constants, those of Nb₂O₅, SrTa₂O₆, LaLuO₃ and a bismuth borate.", "electronic_dielectric_constant": 2.53, "static_dielectric_constant": 5.95, "mean_born_charges_e": {"O": -1.69, "Si": 3.23, "Zn": 1.98}}, "run_times": ["r²SCAN+rVV10 relaxation, perturbation theory with a field and Allen–Feldman sums in our DFT code (98 atoms): 485 s on 16 vCPUs (AMD EPYC)."]}